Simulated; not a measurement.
{"formula": "Ga2TeSe2", "space_group": "Cc", "property": "effective masses", "method": {"name": "r²SCAN+rVV10 without spin–orbit coupling or phonons, as the bare bands' conductivity masses, averaged over each edge's carriers at 300 K", "program": "The DFT code and BoltzTraP2 26.3.1", "known_error": "In our tests against HSE06 with spin–orbit coupling, r²SCAN's mean masses were 8% off for the electrons of 12 semiconductors and 13% off for the holes of nine, which were mostly too light."}, "notes": ["A carrier's mass is the harmonic mean over directions.", "The distance to the next band is the least at one k-point, among the states within 0.1 eV of the edge.", "Spin–orbit coupling on its heavy atoms can change the masses markedly.", "Coordinates of k are in the reciprocal axes of the conventional cell.", "The remaining notes are on the crystal's structure and ground state.", "Without spin–orbit coupling, a narrow gap in r²SCAN+rVV10 of a compound of Sb, Te, Hg or Tl can be too wide as well as too narrow."], "caution": "The crystal's structure or ground state is in some doubt; see the notes after the results.", "structure": {"cell": {"a": 11.94, "b": 6.953, "c": 7.404, "beta": 119.95}, "sites": [["Ga", "4a", 0, 0.0702, 0], ["Ga", "4a", 0.1651, 0.4156, 0.4863], ["Te", "4a", 0.22, 0.0908, 0.6638], ["Se", "4a", 0.0307, 0.415, 0.1045], ["Se", "4a", 0.3675, 0.4009, 0.1174]], "relaxed_in": "r²SCAN+rVV10", "starting_structure": "a calculated one from the Open Quantum Materials Database"}, "values": {"electron_mass_mₑ": 0.15, "electron_masses_by_direction_mₑ": {"at 3° from the normal to the ab plane": 0.1, "at 3° from a": 0.19, "along b": 0.21}, "electron_density_of_states_mass_mₑ": 0.15, "effective_density_of_conduction_states_at_300_K_per_cm3": 1.4e+18, "conduction_bottom_at": "Γ", "distance_to_the_next_conduction_band_eV": 0.43, "hole_mass_mₑ": 0.71, "hole_masses_by_direction_mₑ": {"at 10° from c": 0.32, "at 10° from the normal to the bc plane": 1.4, "along b": 2.2}, "hole_density_of_states_mass_mₑ": 1.5, "effective_density_of_valence_states_at_300_K_per_cm3": 4.7e+19, "valence_top_at": "near k = (0, 0.25, 0)", "distance_to_the_next_valence_band_eV": 0.76}, "ground_state": {"method": "r²SCAN+rVV10", "program": "dft", "energy_above_hull_meV_per_atom": 40, "magnetic_order": "none"}, "notes_on_the_results": {"notes": ["The remaining notes are on the crystal's structure and ground state.", "The crystal lies 40 meV per atom above another structure of this formula, one from the Materials Project in space group I4_1md."]}, "run_times": {"this_property": ["r²SCAN+rVV10 single point with band energies, 6 runs (10 atoms, 96 k-points): from 14 s (bands at 57 k-points) to 34 s (bands at 320 k-points) on 16 vCPUs (AMD EPYC), summing to 2.4 min.", "r²SCAN+rVV10 single point with band energies (10 atoms, 96 k-points, bands at 1 k-point): 22 s on 4 vCPUs (AMD EPYC).", "BoltzTraP2, band interpolation and Boltzmann transport (10 atoms, 3 bands, 688 irreducible k-points): 31 s on 4 vCPUs (AMD EPYC).", "Together these used 42 vCPU-minutes."]}}